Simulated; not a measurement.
{"formula": "MnNb2O6", "space_group": "Pbcn", "property": "magnetic ordering temperature, exchange couplings and magnons", "method": {"name": "r²SCAN+U (U = 1.7 eV on Mn) fit to collinear orders' energies, with a classical Monte Carlo", "program": "The DFT code and UppASD 6.0.2", "known_error": "On oxides and fluorides with a U it was mostly too low, and came within a quarter of the measured ordering temperature for 7 of 9 in our first test but only 1 of 11 in a second, where it gave 0.1 to 2 times the measured one, and it was far too high for a ferromagnetic iodide."}, "notes": ["These values belong to the calculated collinear order, which may well not be the real one, and another order would have others.", "The couplings are from the energies of collinear orders, with the relaxed crystal held. 13 runs were made, in cells of up to 72 atoms. The k-meshes have 12 to 24 points.", "The Curie–Weiss temperature is much rougher than an ordering temperature, and can have the wrong sign where couplings compete.", "With the same couplings, quantum spins S would have mean-field and Curie–Weiss temperatures (S + 1)/S times as large as these classical ones.", "With a U the couplings and magnons may still be too strong. Classical spins order too low, which can hide that in the temperature.", "The remaining notes are on the crystal's structure and ground state.", "In our tests on oxides of divalent Mn or Ni, the gap in r²SCAN with a U was mostly too narrow, by up to 1.8 eV.", "r²SCAN+U can choose the wrong magnetic order, or give one to a crystal that really has none."], "caution": "Some of these results are doubtful; see the notes after them.", "values": {"neel_temperature_K": null}, "structure": {"cell": {"a": 14.459, "b": 5.786, "c": 5.08}, "sites": [["Mn", "4c", 0, 0.1776, 0.25], ["Nb", "8d", 0.1621, 0.3181, 0.7584], ["O", "8d", 0.0817, 0.117, 0.9047], ["O", "8d", 0.0987, 0.4005, 0.4397], ["O", "8d", 0.2444, 0.3723, 0.0866]], "relaxed_in": "r²SCAN+U (U = 1.7 eV on Mn)", "starting_structure": "a measured one from the Crystallography Open Database"}, "measured": ["The measured magnetic order is antiferromagnetic, with moments that alternate along zigzag chains, at low temperature (quoted by Hneda et al., Physical Review B, 2017).", "The measured Néel temperature is 4.4 K, by magnetic susceptibility, on a powder (Hneda et al., Physical Review B, 2017).", "The measured Weiss temperature is −24.5 K, by magnetic susceptibility, on a powder (Hneda et al., Physical Review B, 2017).", "A real order can be non-collinear, or repeat over a longer distance than any of the few arrangements that are calculated.", "A measured Weiss temperature is the intercept of a fit, and depends on the range that is fitted and on the crystal field as well as on the exchange."], "ground_state": {"method": "r²SCAN+U", "program": "dft", "energy_above_hull_meV_per_atom": 0, "magnetic_order": "antiferromagnetic"}, "notes_on_the_results": {"notes": ["The fit is too poor for any of the figures below to be given as a value. Such a misfit comes from couplings of more than two spins, from orbitals that are filled differently in different orders, or from longer couplings than could be fitted.", "They are fitted to E = −Σ J e·e over pairs of unit vectors, so a positive J favours parallel spins. There are 5 couplings, out to 7.7 Å, which take in those of longer bonds. Of the couplings, 2 are too small to tell from none, and taken as none. The fit misses the energies by 0.13 meV per spin, where those energies span 1.4 meV per spin. The spins are Mn 5.0 μB, by the orders' net moments.", "The chief couplings in meV, each with the first atom's number of such neighbours and how their spins lie: Mn–Mn −0.12 (2 at 3.27 Å, half opposed), −0.22 (2 at 4.51 Å, half opposed), −0.47 (2 at 5.08 Å, opposed).", "All of one atom's couplings add up to: Mn +0.93 meV. In such a sum each counts as positive where it favours this order. In the model, parallel spins lie 1.3 meV per spin above this order, with the structure held.", "Cooled in UppASD, the model ends in a spiral or canted state, 0.03 meV per spin below this order. That gain is 6.0% of the cooled state's energy. In that state the Mn–Mn pairs at 4.51 Å that are parallel in this order have a mean cosine of −0.17, and the Mn–Mn pairs at 4.51 Å that are opposed in this order have a mean cosine of −0.17. The gain is under twice what the fit misses its own energies by, so it doesn't show which state is really lower.", "In a classical Monte Carlo (UppASD) the cooled state orders at 0.69 K, against 3.8 K in mean field. That state isn't the collinear order that was calculated. In one direction its order has next to no stiffness, since its layers or chains are hardly coupled or since couplings cancel, and a lone layer or chain of such spins never quite orders. So the Monte Carlo's figure is only an estimate: the temperature at which the order spreads across the finite sample that was simulated, or across one of its layers. Whether and where the real crystal orders would depend on its anisotropy and on quantum fluctuations, which are left out. The Curie–Weiss temperature is −6.2 K."]}, "run_times": {"this_property": ["r²SCAN+U single point, 10 runs (spin-polarised): from 10 s (36 atoms, 24 k-points) to 49 s (72 atoms, 18 k-points) on 16 vCPUs (AMD EPYC), summing to 4.5 min.", "r²SCAN+U single point, 3 runs (36 atoms, 24 k-points, spin-polarised): 33 to 66 s each on 4 vCPUs (AMD EPYC), summing to 2.7 min.", "UppASD, classical Heisenberg Monte Carlo temperature scan with the model's ground state (8 spins and 24 couplings per cell, supercells of some thousands of spins): 51 s on 16 vCPUs (AMD EPYC).", "Together these used 96 vCPU-minutes."]}}